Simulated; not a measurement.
{"formula": "Cr5Te2Se6", "space_group": "C2/m", "property": "plasma frequency and Fermi velocity", "method": {"name": "r²SCAN", "program": "The DFT code and BoltzTraP2 26.3.1", "known_error": "In our tests on 28 metals, its plasma frequencies missed the measured ones by 13% in the median and were mostly too high, most of all in the magnets Fe and FeSn, at 1.7 and 2.6 times the measured."}, "notes": ["BoltzTraP2 interpolated the bands from 227 irreducible k-points. The sums over the Fermi surface are at 300 K, without spin–orbit coupling. The plasma frequency is Drude's, unscreened. All electrons are taken to have one mean free path λ, which isn't calculated. Correlations that make electrons heavier are left out.", "These are the figures of the magnetic order that is given, and can change much with that order.", "The remaining notes are on the crystal's structure and ground state.", "Without a U, r²SCAN can turn an insulating sulfide or selenide with moments into a metal, as r²SCAN did GaV₄S₈ in our tests, though most such metals had no gap in HSE06 either.", "r²SCAN can give a metal moments that are too large, or that the real one lacks, and can choose the wrong order.", "r²SCAN's large moments on Cr made several metals' volumes over 5% too large in our tests."], "values": {"plasma_frequency_eV": 1.89, "rms_fermi_velocity_1e5_m_per_s": 3.77, "resistivity_times_mean_free_path_1e-16_ohm_m2": 56.4, "lowest_plasma_frequency_eV": 1.75, "highest_plasma_frequency_eV": 2.14, "resistivity_times_mean_free_path_along_best_axis_1e-16_ohm_m2": 47.9, "resistivity_times_mean_free_path_along_worst_axis_1e-16_ohm_m2": 64.6, "spin_polarisation_of_current_percent": 77}, "structure": {"cell": {"a": 11.977, "b": 7.338, "c": 8.643, "beta": 131.47}, "sites": [["Cr", "2a", 0, 0, 0], ["Cr", "4h", 0, 0.2167, 0.5], ["Cr", "4i", 0.2578, 0, 0.9873], ["Te", "4i", 0.2994, 0, 0.345], ["Se", "4i", 0.2073, 0, 0.6603], ["Se", "8j", 0.0548, 0.2384, 0.8409]], "relaxed_in": "r²SCAN", "starting_structure": "a calculated one from the Open Quantum Materials Database"}, "ground_state": {"method": "r²SCAN", "program": "dft", "energy_above_hull_meV_per_atom": 21, "magnetic_order": "ferromagnetic"}, "notes_on_the_results": {"notes": ["The plasma frequency is 2.14 eV at 6° from c, 1.76 at 6° from the normal to the bc plane and 1.75 along b, with a root mean square of 1.89.", "The resistivity times λ is 47.9 × 10⁻¹⁶ Ω m² at 3° from c, 59.4 along b and 64.6 at 3° from the normal to the bc plane, with a harmonic mean of 56.4.", "The mean plasma frequency is 1.78 eV for the majority spin and 0.64 eV for the minority spin, which add in squares. In these sums the two spins have 0.19 and 0.03 states per eV and atom, with root-mean-square velocities of 3.78 and 3.69 × 10⁵ m/s. With one relaxation time, the current's spin polarisation is 77%, in favour of the majority spin."]}, "run_times": {"this_property": ["r²SCAN single point with band energies, 3 runs (13 atoms, 360 k-points, spin-polarised): from 51 s (bands at 78 k-points) to 88 s (bands at 320 k-points) on 16 vCPUs (AMD EPYC), summing to 3.5 min.", "BoltzTraP2, band interpolation and Boltzmann transport, 2 runs (13 atoms, 8 bands): 3 s (78 irreducible k-points) and 3 s (227 irreducible k-points) on 4 vCPUs (Intel Xeon).", "Together these used 57 vCPU-minutes."]}}